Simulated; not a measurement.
{"formula": "Ca4InGa", "space_group": "C2/c", "property": "magnetic ground state among collinear orders", "method": {"name": "r²SCAN", "program": "dft", "known_error": "On metals with no moment on V to Ni or in an f shell in our tests, it told rightly whether a magnet has a net moment or is an antiferromagnet in 4 of 7, gave moments to 7 of 18 that have no magnetic order, and made weak magnets' moments several times too large. Its competing phases and elements may have used any of our builds. Put on one zero, their energies agreed within 0.13 meV per atom in nine of ten, but about one magnetic run in fifty ended in another state."}, "notes": ["The moments are spins alone, and a site's is that within a sphere whose radius is about 0.4 of its atom's shortest bond.", "A label such as Ca1 counts that element's sites, in the structure's order."], "caution": "Some of these results are doubtful; see the notes after them.", "values": {"magnetic_order": "ferromagnetic", "kind_of_order_is_decided_in_this_method": false, "net_moment_μB_per_formula_unit": 0.59, "magnetisation_T": 0.036, "site_moments_μB": {"Ca1": 0.04, "In": 0.07, "Ga": 0.12}, "spin_polarisation_at_fermi_level_percent": -54, "list_of_orders": [{"order": "parallel spins", "energy_meV_per_magnetic_atom": 0}, {"order": "spins opposed in all of the Ga–Ga pairs at 8.43 Å", "energy_meV_per_magnetic_atom": 3.1}, {"order": "spins opposed in half of the Ga–Ga pairs at 8.43 Å", "energy_meV_per_magnetic_atom": 4.2}, {"order": "no moments", "energy_meV_per_magnetic_atom": 14.4}]}, "structure": {"cell": {"a": 9.4, "b": 14.309, "c": 6.044, "beta": 110.21}, "sites": [["Ca", "8f", 0.1187, 0.1743, 0.0636], ["Ca", "8f", 0.1999, 0.4287, 0.345], ["In", "4e", 0, 0.6338, 0.25], ["Ga", "4e", 0, 0.0028, 0.25]], "relaxed_in": "r²SCAN", "starting_structure": "a calculated one from the Alexandria database"}, "ground_state": {"method": "r²SCAN", "program": "dft", "energy_above_hull_meV_per_atom": 58}, "notes_on_the_results": {"notes": ["By their coarse meshes of k-points, the list's energies can be several meV off.", "The polarisation is averaged over about 0.1 eV, and is negative since it favours the minority spin.", "The magnetic order is undecided, since the lowest states are too close to rank with confidence. One of them has opposed spins and no net moment, and the values are for another. DFT often gives a metal weak moments that the real one lacks, so this one's may not be real.", "This is the lowest state found from ten collinear starts. The list's distances and energies, per In or Ga atom, are from rougher runs with fewer k-points, on the structure relaxed from parallel spins. With the two compared states relaxed and with the full k-points, the best other state lies 1.6 meV per In or Ga atom higher."]}}